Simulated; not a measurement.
{"formula": "Y5S4", "space_group": "R-3m", "property": "magnetic moments under pressure", "method": {"name": "r²SCAN, from cells of slightly less and more volume with the shape and atoms relaxed, at 0 K", "program": "dft", "known_error": "In our tests of r²SCAN on three strongly magnetic metals, the net moment's fall with pressure was within 12% of the measured one in two of them, but three times too small in YFe₂, and in 29 crystals whose d ln m/d ln V was 1 or more, another meta-GGA found no magnetic order in half, and typically differed by a factor of two in the rest."}, "caution": "The crystal's structure or ground state is in some doubt; see the notes after the results.", "values": {"log_moment_slope_with_log_volume": 0.92, "hydrostatic_bulk_modulus_GPa": 84.2}, "structure": {"cell": {"a": 3.855, "c": 47.854}, "sites": [["Y", "3a", 0, 0, 0], ["Y", "6c", 0, 0, 0.1971], ["Y", "6c", 0, 0, 0.4019], ["S", "6c", 0, 0, 0.1018], ["S", "6c", 0, 0, 0.2993]], "relaxed_in": "r²SCAN", "starting_structure": "a calculated one, made by putting other elements into a structure from the Materials Project or the Crystallography Open Database and relaxing it with the learned potential PET-OMat"}, "ground_state": {"method": "r²SCAN", "program": "dft", "energy_above_hull_meV_per_atom": 24, "magnetic_order": "ferromagnetic", "kind_of_order_is_decided_in_this_method": false}, "notes_on_the_results": {"notes": ["With 2% less and more volume (steps of 0.02 in ln V), and the shape and atoms relaxed, in the same magnetic order, the pressure changes by +1.75 and −1.61 GPa, which is a bulk modulus of 84.2 GPa. Each 1% of volume changes a by 0.35% and c by 0.29%.", "The integral of the spin density's size, which is 0.11 μB per atom, changes by −1.73% when squeezed and by +1.93% when stretched, so d ln m/d ln V is 0.92. The net moment changes by −0.020 and +0.025 μB per formula unit.", "The remaining notes are on the crystal's structure and ground state.", "The magnetic order is undecided, since a rougher run with opposed spins, which are slight within the atomic spheres, ended near or below parallel spins and wasn't followed up. DFT often gives a metal weak moments that the real one lacks, so this one's may not be real."]}, "run_times": {"this_property": ["r²SCAN relaxation in a fixed cell, 5 runs (9 atoms, 578 k-points, spin-polarised): from 16 s (1 step) to 36 s (4 steps) on 16 vCPUs, summing to 1.9 min."]}}